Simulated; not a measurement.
{"material": "TiPdGe on Ga₂AsP(001)", "family": "metallic compounds on III–V and II–VI semiconductors", "design": {"semiconductor": "Ga2AsP", "face": "(001)", "contact": "TiPdGe"}, "name": "TiPdGe on Ga₂AsP(001)", "semiconductor": "Ga2AsP", "semiconductor_face": "(001)", "contact": "TiPdGe", "contact_structure": "relaxed from COD 8102974", "contact_space_group": "P-62m", "spin": "none, so any magnetic order is left out", "terminating_element": null, "segregated_element": null, "method": "Periodic cells of alternating semiconductor and contact, each with two interfaces and its own orientation of the contact, which takes the strain. The learned potential PET-MAD chose each cell's endings and arrangement. Our DFT code then relaxed all but the semiconductor's middle in r²SCAN (PAW, 480 eV). A barrier joins r²SCAN's Fermi level to the bulk's HSE06 band edges through the electrostatic potential in that middle, with spin–orbit coupling in the valence edge. It and the interface energy are means of the cell's two interfaces. The interface energy is against the bulk semiconductor and the strained contact, whose strain energy is the learned potential's, at the chemical potentials given, which are in the middle of any range that is left free, and against the pure element for any added atoms. That with no reservoir has each cell at the potentials that favour it least, of those that the two crystals allow with the difference between the two mixed elements held as given. A relaxation has settled once its forces are under 0.12 eV/Å and the next step promises under 0.03 eV, or once they are under 0.35 eV/Å and two steps have gained under 0.03 eV.", "check_against_measurements": {"summary": "This method failed its comparison with measurements on such contacts. Against 47 published barriers of cleanly laid contacts on III–V crystals, nearly all pure metals and two on an antimony-covered face, it was 0.30 eV off (root mean square), and 0.19 eV too low on average. The difference between two contacts on one crystal was 0.22 eV off, which is worse than the 0.17 eV of predicting none, though the difference between two semiconductors under one metal did beat that. These compounds, the ordered alloys and interface energies are unchecked. So these values are this method's, and aren't known to be a real contact's.", "properties": {}}, "notes": ["arsenic's chemical potential is against its layers as r²SCAN relaxed them, which lie much further apart than in grey arsenic", "every interface is clean and at 0 K; the search lets the outer 3 to 4 Å of each crystal mix, which for a reactive metal can take up most or all of the contact, as that may be only 11 Å thick", "the search is short and can miss the lowest arrangement, and the barriers have no image lowering or band bending", "the k-mesh is shifted to leave out the zone's centre, so states at a band's very edge aren't sampled; a negative barrier means that the Fermi level lies in the band, and its size is rough", "VASP supplied the band edges' small steps from the k-mesh to the true extrema, and the spin–orbit shift", "the two mixed elements' chemical potentials differ as the energies of formation of GaAs and GaP do, or as nearly as the contact allows", "Ga₂AsP is an ordered crystal, which stands for the alloy with equal parts"], "caution": "Some of these results are doubtful; see the notes after them.", "electron_barrier_eV": 0.9, "hole_barrier_eV": 0.91, "hse06_band_gap_eV": 1.81, "interface_energy_J_per_m2": 0.55, "interface_energy_with_no_reservoir_J_per_m2": 1.21, "values_are": "means over the cells", "cells_without_a_result": 0, "barrier_standard_error_eV": 0.1, "barrier_standard_error_is": "from the 0.14 eV by which such a contact's cells usually scatter", "chemical_potentials_against_the_elements_eV": {"Ga": -0.44, "As": -0.44, "P": -0.59, "Ti": -0.71, "Pd": -0.71, "Ge": -0.71}, "cells": [{"contact_face": "(11-20)", "contact_strains_percent": [5.8, 3.2], "area_angstrom2": 92.7, "formula": "As30Ga54Ge18P30Pd24Ti25", "electron_barrier_eV": 0.97, "hole_barrier_eV": 0.84, "interface_energy_J_per_m2": 0.52, "k_mesh": [4, 2, 1], "largest_force_eV_per_angstrom": 0.083, "relaxation_settled": true, "thickest_mixed_layer_angstrom": 0.8, "contact_atoms": 67, "contact_atoms_over_3.6_angstrom_from_the_semiconductors": 40, "structure_from_the_learned_potential": {"lattice_angstrom": [[7.861, 0.0, 0.0], [0.0, 11.792, 0.0], [3.927, -2.037, 38.124]], "species": ["Pd", "Pd", "Pd", "Pd", "Ge", "Ge", "Ge", "Ge", "Ge", "Ge", "Ti", "Ti", "Ti", "Ti", "Ti", "Ti", "Pd", "Pd", "Pd", "Pd", "Pd", "Pd", "P", "P", "P", "P", "P", "P", "Ga", "Ga", "Ga", "Ga", "Ga", "Ga", "As", "As", "As", "As", "As", "As", "Ga", "Ga", "Ga", "Ga", "Ga", "Ga", "P", "P", "P", "P", "P", "P", "Ga", "Ga", "Ga", "Ga", "Ga", "Ga", "As", "As", "As", "As", "As", "As", "Ga", "Ga", "Ga", "Ga", "Ga", "Ga", "P", "P", "P", "P", "P", "P", "Ga", "Ga", "Ga", "Ga", "Ga", "Ga", "As", "As", "As", "As", "As", "As", "Ga", "Ga", "Ga", "Ga", "Ga", "Ga", "P", "P", "P", "P", "P", "P", "Ga", "Ga", "Ga", "Ga", "Ga", "Ga", "As", "As", "As", "As", "As", "As", "Ga", "Ga", "Ga", "Ga", "Ga", "Ga", "P", "P", "P", "P", "P", "P", "Ga", "Ga", "Ga", "Ga", "Ga", "Ga", "Ti", "As", "As", "As", "As", "As", "As", "Ti", "Ti", "Ti", "Ti", "Ti", "Ti", "Pd", "Pd", "Pd", "Pd", "Pd", "Pd", "Ge", "Ge", "Ge", "Ge", "Ge", "Ge", "Ti", "Ti", "Ti", "Ti", "Ti", "Ti", "Pd", "Pd", "Pd", "Pd", "Pd", "Pd", "Ge", "Ge", "Ge", "Ge", "Ge", "Ge", "Ti", "Ti", "Ti", "Ti", "Ti", "Ti", "Pd", "Pd"], "cartesian_positions_angstrom": [[1.959, 8.351, -16.483], [1.97, 11.288, -16.488], [5.908, 8.348, -16.484], [5.883, 11.292, -16.491], [5.908, 5.917, -15.874], [1.977, 1.926, -15.878], [1.969, 5.922, -15.873], [5.898, 1.931, -15.872], [-0.001, 9.853, -15.609], [3.934, 9.786, -15.61], [3.908, 3.913, -15.389], [0.03, 3.94, -15.391], [3.93, 0.512, -14.458], [0.012, 7.328, -14.455], [0.008, 0.578, -14.417], [3.936, 7.264, -14.413], [1.968, 9.819, -13.984], [5.898, 9.818, -13.978], [2.001, 2.452, -13.499], [5.829, 2.461, -13.496], [5.962, 5.381, -13.501], [1.928, 5.389, -13.497], [4.011, 4.032, -13.038], [7.786, 3.813, -13.041], [1.976, 0.107, -12.704], [5.894, 0.121, -12.704], [1.957, 7.738, -12.705], [5.899, 7.723, -12.704], [3.931, 0.07, -11.242], [0.001, 7.785, -11.242], [0.008, 0.056, -11.242], [3.925, 7.798, -11.242], [3.203, 3.94, -10.87], [0.729, 3.918, -10.872], [3.935, 9.828, -9.872], [-0.002, 9.818, -9.872], [3.922, 1.946, -9.7], [0.009, 5.909, -9.699], [0.021, 1.93, -9.693], [3.909, 5.928, -9.688], [5.897, 9.826, -8.378], [1.966, 9.826, -8.378], [5.899, 1.965, -8.293], [5.892, 5.893, -8.291], [1.972, 1.885, -8.247], [1.957, 5.974, -8.245], [5.896, -0.023, -6.978], [5.895, 3.928, -6.952], [5.896, 7.882, -6.978], [1.967, 11.732, -6.939], [1.965, 3.928, -6.97], [1.963, 7.918, -6.939], [0.0, 0.0, -5.61], [0.0, 3.931, -5.61], [0.0, 7.862, -5.61], [3.93, 11.792, -5.61], [3.93, 3.931, -5.61], [3.93, 7.862, -5.61], [0.0, 1.965, -4.171], [0.0, 5.896, -4.171], [0.0, 9.827, -4.171], [3.93, 1.965, -4.171], [3.93, 5.896, -4.171], [3.93, 9.827, -4.171], [5.896, 1.965, -2.731], [5.896, 5.896, -2.731], [5.896, 9.827, -2.731], [1.965, 1.965, -2.731], [1.965, 5.896, -2.731], [1.965, 9.827, -2.731], [5.896, 0.0, -1.39], [5.896, 3.931, -1.39], [5.896, 7.862, -1.39], [1.965, 11.792, -1.39], [1.965, 3.931, -1.39], [1.965, 7.862, -1.39], [0.0, 0.0, -0.048], [0.0, 3.931, -0.048], [0.0, 7.862, -0.048], [3.93, 11.792, -0.048], [3.93, 3.931, -0.048], [3.93, 7.862, -0.048], [0.0, 1.965, 1.39], [0.0, 5.896, 1.39], [0.0, 9.827, 1.39], [3.93, 1.965, 1.39], [3.93, 5.896, 1.39], [3.93, 9.827, 1.39], [5.896, 1.965, 2.83], [5.896, 5.896, 2.83], [5.896, 9.827, 2.83], [1.965, 1.965, 2.83], [1.965, 5.896, 2.83], [1.965, 9.827, 2.83], [5.896, 0.0, 4.172], [5.896, 3.931, 4.172], [5.896, 7.862, 4.172], [1.965, 11.792, 4.172], [1.965, 3.931, 4.172], [1.965, 7.862, 4.172], [0.0, 0.0, 5.513], [0.0, 3.931, 5.513], [0.0, 7.862, 5.513], [3.93, 11.792, 5.513], [3.93, 3.931, 5.513], [3.93, 7.862, 5.513], [-0.012, 1.964, 6.989], [-0.018, 5.879, 6.938], [0.002, 9.844, 6.945], [3.944, 1.964, 6.989], [3.945, 5.879, 6.938], [3.924, 9.844, 6.945], [1.963, 5.936, 8.32], [5.894, 9.877, 8.365], [5.894, 5.878, 8.391], [1.964, 9.876, 8.383], [1.966, 1.871, 8.416], [5.898, 1.94, 8.471], [5.888, 7.876, 9.638], [1.957, 7.877, 9.648], [1.965, 3.941, 9.673], [5.896, 3.938, 9.834], [5.897, 11.774, 9.832], [1.966, 11.773, 9.853], [7.836, 7.856, 11.027], [3.929, 7.858, 11.027], [7.848, 11.614, 11.266], [3.944, 11.618, 11.267], [3.588, 4.219, 11.301], [0.338, 4.211, 11.301], [5.895, 3.524, 12.223], [3.946, 1.843, 12.864], [7.841, 1.84, 12.866], [1.966, 5.983, 12.931], [5.897, 6.02, 12.965], [1.968, 9.644, 13.002], [5.897, 9.649, 13.009], [3.927, 7.832, 13.585], [0.008, 7.833, 13.586], [0.007, 11.142, 13.999], [3.931, 11.142, 14.0], [3.928, 4.449, 14.092], [7.865, 4.454, 14.094], [1.964, 1.958, 14.345], [5.893, 1.897, 14.437], [1.963, 6.264, 15.375], [5.892, 6.277, 15.407], [5.892, 9.31, 15.423], [1.961, 9.319, 15.423], [1.97, 11.771, 15.916], [1.972, 3.842, 15.973], [5.901, 11.737, 15.966], [5.9, 3.852, 15.984], [7.86, 7.781, 16.214], [3.925, 7.786, 16.214], [0.016, 1.904, 16.432], [3.923, 1.905, 16.437], [7.866, 5.255, 17.36], [3.931, 5.262, 17.36], [7.872, 10.331, 17.336], [3.925, 10.336, 17.337], [1.96, 7.781, 17.777], [5.891, 7.787, 17.784], [1.96, 3.428, 18.391], [5.888, 3.43, 18.399], [1.96, 0.352, 18.361], [5.892, 0.351, 18.389], [1.968, 5.807, 19.234], [5.903, 5.808, 19.235], [1.972, 9.768, 19.225], [5.898, 9.768, 19.229], [7.86, 1.892, 19.118], [3.925, 1.879, 19.121], [7.863, 7.8, 19.767], [3.933, 7.776, 19.768], [7.866, 11.216, 20.445], [3.929, 11.202, 20.462], [7.865, 4.37, 20.465], [3.932, 4.356, 20.449], [1.96, 1.884, 20.762], [5.893, 1.888, 20.757]]}, "structure_relaxed_in_r2scan": {"lattice_angstrom": [[7.861, 0.0, 0.0], [0.0, 11.792, 0.0], [3.928, -2.036, 38.112]], "species": ["Pd", "Pd", "Pd", "Pd", "Ge", "Ge", "Ge", "Ge", "Ge", "Ge", "Ti", "Ti", "Ti", "Ti", "Ti", "Ti", "Pd", "Pd", "Pd", "Pd", "Pd", "Pd", "P", "P", "P", "P", "P", "P", "Ga", "Ga", "Ga", "Ga", "Ga", "Ga", "As", "As", "As", "As", "As", "As", "Ga", "Ga", "Ga", "Ga", "Ga", "Ga", "P", "P", "P", "P", "P", "P", "Ga", "Ga", "Ga", "Ga", "Ga", "Ga", "As", "As", "As", "As", "As", "As", "Ga", "Ga", "Ga", "Ga", "Ga", "Ga", "P", "P", "P", "P", "P", "P", "Ga", "Ga", "Ga", "Ga", "Ga", "Ga", "As", "As", "As", "As", "As", "As", "Ga", "Ga", "Ga", "Ga", "Ga", "Ga", "P", "P", "P", "P", "P", "P", "Ga", "Ga", "Ga", "Ga", "Ga", "Ga", "As", "As", "As", "As", "As", "As", "Ga", "Ga", "Ga", "Ga", "Ga", "Ga", "P", "P", "P", "P", "P", "P", "Ga", "Ga", "Ga", "Ga", "Ga", "Ga", "Ti", "As", "As", "As", "As", "As", "As", "Ti", "Ti", "Ti", "Ti", "Ti", "Ti", "Pd", "Pd", "Pd", "Pd", "Pd", "Pd", "Ge", "Ge", "Ge", "Ge", "Ge", "Ge", "Ti", "Ti", "Ti", "Ti", "Ti", "Ti", "Pd", "Pd", "Pd", "Pd", "Pd", "Pd", "Ge", "Ge", "Ge", "Ge", "Ge", "Ge", "Ti", "Ti", "Ti", "Ti", "Ti", "Ti", "Pd", "Pd"], "cartesian_positions_angstrom": [[1.958, 8.342, -16.45], [1.97, 11.301, -16.465], [5.906, 8.356, -16.465], [5.885, 11.289, -16.484], [5.903, 5.925, -15.848], [1.974, 1.931, -15.821], [1.962, 5.916, -15.81], [5.895, 1.922, -15.849], [-0.002, 9.865, -15.568], [3.933, 9.789, -15.572], [3.931, 3.914, -15.396], [0.004, 3.934, -15.396], [3.95, 0.49, -14.41], [-0.016, 7.368, -14.41], [-0.013, 0.582, -14.363], [3.95, 7.278, -14.362], [1.967, 9.825, -13.929], [5.895, 9.826, -13.926], [2.024, 2.488, -13.414], [5.815, 2.497, -13.46], [5.977, 5.357, -13.459], [1.91, 5.363, -13.403], [4.004, 4.062, -13.05], [7.79, 3.788, -13.051], [1.978, 0.127, -12.706], [5.887, 0.114, -12.68], [1.955, 7.727, -12.706], [5.906, 7.741, -12.68], [3.929, 0.062, -11.25], [0.003, 7.8, -11.249], [0.006, 0.048, -11.252], [3.926, 7.814, -11.25], [3.208, 3.944, -10.888], [0.722, 3.919, -10.889], [3.927, 9.831, -9.86], [0.004, 9.823, -9.86], [3.924, 1.948, -9.704], [0.006, 5.914, -9.704], [0.015, 1.93, -9.696], [3.917, 5.932, -9.695], [5.896, 9.827, -8.374], [1.965, 9.827, -8.372], [5.898, 1.97, -8.289], [5.894, 5.892, -8.288], [1.97, 1.89, -8.246], [1.96, 5.971, -8.247], [5.895, -0.017, -6.975], [5.896, 3.931, -6.947], [5.896, 7.88, -6.974], [1.968, 11.738, -6.936], [1.965, 3.931, -6.964], [1.963, 7.915, -6.936], [0.0, 0.0, -5.61], [0.0, 3.931, -5.61], [0.0, 7.862, -5.61], [3.93, 11.792, -5.61], [3.93, 3.931, -5.61], [3.93, 7.862, -5.61], [0.0, 1.965, -4.171], [0.0, 5.896, -4.171], [0.0, 9.827, -4.171], [3.93, 1.965, -4.171], [3.93, 5.896, -4.171], [3.93, 9.827, -4.171], [5.896, 1.965, -2.731], [5.896, 5.896, -2.731], [5.896, 9.827, -2.731], [1.965, 1.965, -2.731], [1.965, 5.896, -2.731], [1.965, 9.827, -2.731], [5.896, 0.0, -1.39], [5.896, 3.931, -1.39], [5.896, 7.862, -1.39], [1.965, 11.792, -1.39], [1.965, 3.931, -1.39], [1.965, 7.862, -1.39], [0.0, 0.0, -0.048], [0.0, 3.931, -0.048], [0.0, 7.862, -0.048], [3.93, 11.792, -0.048], [3.93, 3.931, -0.048], [3.93, 7.862, -0.048], [0.0, 1.965, 1.39], [0.0, 5.896, 1.39], [0.0, 9.827, 1.39], [3.93, 1.965, 1.39], [3.93, 5.896, 1.39], [3.93, 9.827, 1.39], [5.896, 1.965, 2.83], [5.896, 5.896, 2.83], [5.896, 9.827, 2.83], [1.965, 1.965, 2.83], [1.965, 5.896, 2.83], [1.965, 9.827, 2.83], [5.896, 0.0, 4.172], [5.896, 3.931, 4.172], [5.896, 7.862, 4.172], [1.965, 11.792, 4.172], [1.965, 3.931, 4.172], [1.965, 7.862, 4.172], [0.0, 0.0, 5.513], [0.0, 3.931, 5.513], [0.0, 7.862, 5.513], [3.93, 11.792, 5.513], [3.93, 3.931, 5.513], [3.93, 7.862, 5.513], [-0.012, 1.963, 6.978], [-0.02, 5.882, 6.94], [0.002, 9.843, 6.944], [3.941, 1.963, 6.978], [3.948, 5.882, 6.94], [3.927, 9.843, 6.944], [1.964, 5.944, 8.324], [5.894, 9.882, 8.375], [5.894, 5.881, 8.407], [1.964, 9.892, 8.384], [1.965, 1.873, 8.412], [5.895, 1.937, 8.468], [5.892, 7.881, 9.65], [1.961, 7.888, 9.642], [1.965, 3.938, 9.67], [5.894, 3.93, 9.824], [5.895, 11.779, 9.829], [1.965, 11.783, 9.85], [7.857, 7.871, 11.032], [3.924, 7.871, 11.031], [7.845, 11.626, 11.263], [3.945, 11.625, 11.264], [3.598, 4.091, 11.299], [0.336, 4.092, 11.302], [5.897, 3.544, 12.238], [3.934, 1.86, 12.846], [7.856, 1.859, 12.848], [1.966, 5.971, 12.929], [5.897, 6.022, 12.994], [1.967, 9.596, 13.002], [5.896, 9.591, 13.014], [3.92, 7.824, 13.59], [0.011, 7.826, 13.59], [-0.006, 11.077, 13.936], [3.938, 11.077, 13.938], [3.903, 4.488, 14.058], [7.889, 4.49, 14.06], [1.965, 1.99, 14.335], [5.894, 1.952, 14.403], [1.965, 6.257, 15.396], [5.895, 6.261, 15.45], [5.896, 9.311, 15.457], [1.964, 9.33, 15.455], [1.966, 11.795, 15.897], [1.968, 3.825, 15.985], [5.898, 11.764, 15.944], [5.896, 3.841, 15.995], [7.867, 7.775, 16.23], [3.923, 7.784, 16.229], [0.007, 1.9, 16.47], [3.926, 1.903, 16.469], [7.872, 5.249, 17.375], [3.922, 5.264, 17.37], [7.873, 10.337, 17.319], [3.92, 10.351, 17.324], [1.965, 7.776, 17.8], [5.893, 7.794, 17.804], [1.969, 3.433, 18.403], [5.89, 3.439, 18.408], [1.959, 0.353, 18.355], [5.899, 0.35, 18.382], [1.965, 5.797, 19.256], [5.899, 5.81, 19.257], [1.968, 9.78, 19.229], [5.895, 9.78, 19.24], [7.858, 1.894, 19.135], [3.932, 1.871, 19.134], [7.86, 7.796, 19.815], [3.933, 7.759, 19.818], [7.861, 11.23, 20.452], [3.932, 11.205, 20.466], [7.854, 4.364, 20.477], [3.939, 4.34, 20.463], [1.965, 1.885, 20.774], [5.895, 1.89, 20.798]]}}, {"contact_face": "(11-20)", "contact_strains_percent": [5.8, 3.2], "area_angstrom2": 92.7, "formula": "As30Ga54Ge18P30Pd24Ti24", "electron_barrier_eV": 0.82, "hole_barrier_eV": 0.99, "interface_energy_J_per_m2": 0.58, "rough_electron_barriers_at_the_semiconductors_upper_and_lower_faces_from_the_field_in_its_middle_eV": [0.93, 0.71], "k_mesh": [4, 2, 1], "largest_force_eV_per_angstrom": 0.09, "relaxation_settled": true, "thickest_mixed_layer_angstrom": 0.0, "contact_atoms": 66, "contact_atoms_over_3.6_angstrom_from_the_semiconductors": 36, "structure_from_the_learned_potential": {"lattice_angstrom": [[0.0, 7.861, 0.0], [-11.791, 0.0, 0.0], [1.96, 1.588, 38.139]], "species": ["Pd", "Pd", "Pd", "Pd", "Ge", "Ge", "Ge", "Ge", "Ge", "Ge", "Ti", "Ti", "Ti", "Ti", "Ti", "Ti", "Pd", "Pd", "Pd", "Pd", "Pd", "Pd", "P", "P", "P", "P", "P", "P", "Ga", "Ga", "Ga", "Ga", "Ga", "Ga", "As", "As", "As", "As", "As", "As", "Ga", "Ga", "Ga", "Ga", "Ga", "Ga", "P", "P", "P", "P", "P", "P", "Ga", "Ga", "Ga", "Ga", "Ga", "Ga", "As", "As", "As", "As", "As", "As", "Ga", "Ga", "Ga", "Ga", "Ga", "Ga", "P", "P", "P", "P", "P", "P", "Ga", "Ga", "Ga", "Ga", "Ga", "Ga", "As", "As", "As", "As", "As", "As", "Ga", "Ga", "Ga", "Ga", "Ga", "Ga", "P", "P", "P", "P", "P", "P", "Ga", "Ga", "Ga", "Ga", "Ga", "Ga", "As", "As", "As", "As", "As", "As", "Ga", "Ga", "Ga", "Ga", "Ga", "Ga", "P", "P", "P", "P", "P", "P", "Ga", "Ga", "Ga", "Ga", "Ga", "Ga", "As", "As", "As", "As", "As", "As", "Ti", "Ti", "Ti", "Ti", "Ti", "Ti", "Pd", "Pd", "Pd", "Pd", "Pd", "Pd", "Ge", "Ge", "Ge", "Ge", "Ge", "Ge", "Ti", "Ti", "Ti", "Ti", "Ti", "Ti", "Pd", "Pd", "Pd", "Pd", "Pd", "Pd", "Ge", "Ge", "Ge", "Ge", "Ge", "Ge", "Ti", "Ti", "Ti", "Ti", "Ti", "Ti", "Pd", "Pd"], "cartesian_positions_angstrom": [[-2.448, 7.857, -16.522], [-2.449, 3.928, -16.521], [-5.409, -0.0, -16.52], [-5.408, 3.929, -16.519], [-0.023, 3.928, -15.85], [-0.022, 7.856, -15.851], [-7.836, 3.927, -15.848], [-7.837, 7.856, -15.849], [-3.924, 1.963, -15.683], [-3.927, 5.894, -15.681], [-9.826, 5.892, -15.312], [-9.825, 1.961, -15.322], [-6.4, 1.958, -14.418], [-6.4, 5.889, -14.417], [-1.458, 5.89, -14.417], [-1.457, 1.959, -14.416], [-3.931, 3.928, -14.015], [-3.931, -0.001, -14.016], [-11.214, 3.924, -13.454], [-11.214, 7.855, -13.454], [-8.436, 3.926, -13.453], [-8.436, 7.858, -13.453], [-9.822, 5.892, -12.924], [-9.823, 1.961, -12.933], [-1.811, 3.925, -12.84], [-6.049, 3.924, -12.839], [-1.811, 7.856, -12.84], [-6.049, 7.855, -12.839], [-3.926, 3.931, -11.384], [-3.926, 0.001, -11.384], [-7.684, 7.859, -11.085], [-0.177, 7.856, -11.085], [-7.684, 3.928, -11.085], [-0.177, 3.926, -11.085], [-3.93, 5.896, -9.893], [-3.93, 1.965, -9.893], [-7.838, 5.893, -9.69], [-0.022, 5.891, -9.69], [-7.839, 1.962, -9.69], [-0.021, 1.96, -9.69], [-2.021, 1.966, -8.318], [-5.839, 1.964, -8.319], [-2.021, 5.896, -8.318], [-5.838, 5.895, -8.319], [-9.826, 5.893, -8.28], [-9.826, 1.962, -8.28], [-9.826, 7.858, -6.951], [-9.826, 3.928, -6.951], [-5.869, 7.859, -6.972], [-5.869, 3.929, -6.971], [-1.992, 7.861, -6.971], [-1.992, 3.93, -6.971], [-7.861, 7.862, -5.61], [-7.861, 3.931, -5.61], [-3.93, 7.862, -5.61], [-3.93, 3.931, -5.61], [0.0, 0.0, -5.61], [0.0, 3.931, -5.61], [-7.861, 1.965, -4.171], [-7.861, 5.896, -4.171], [-3.93, 1.965, -4.171], [-3.93, 5.896, -4.171], [-11.791, 1.965, -4.171], [-11.791, 5.896, -4.171], [-9.826, 1.965, -2.731], [-9.826, 5.896, -2.731], [-5.896, 1.965, -2.731], [-5.896, 5.896, -2.731], [-1.965, 1.965, -2.731], [-1.965, 5.896, -2.731], [-9.826, 7.862, -1.39], [-9.826, 3.931, -1.39], [-5.896, 7.862, -1.39], [-5.896, 3.931, -1.39], [-1.965, 7.862, -1.39], [-1.965, 3.931, -1.39], [-7.861, 7.862, -0.048], [-7.861, 3.931, -0.048], [-3.93, 7.862, -0.048], [-3.93, 3.931, -0.048], [0.0, 0.0, -0.048], [0.0, 3.931, -0.048], [-7.861, 1.965, 1.39], [-7.861, 5.896, 1.39], [-3.93, 1.965, 1.39], [-3.93, 5.896, 1.39], [-11.791, 1.965, 1.39], [-11.791, 5.896, 1.39], [-9.826, 1.965, 2.83], [-9.826, 5.896, 2.83], [-5.896, 1.965, 2.83], [-5.896, 5.896, 2.83], [-1.965, 1.965, 2.83], [-1.965, 5.896, 2.83], [-9.826, 7.862, 4.172], [-9.826, 3.931, 4.172], [-5.896, 7.862, 4.172], [-5.896, 3.931, 4.172], [-1.965, 7.862, 4.172], [-1.965, 3.931, 4.172], [-7.861, 7.862, 5.513], [-7.861, 3.931, 5.513], [-3.93, 7.862, 5.513], [-3.93, 3.931, 5.513], [0.0, 0.0, 5.513], [0.0, 3.931, 5.513], [-7.862, 1.959, 6.975], [-7.86, 5.894, 6.981], [-3.93, 1.963, 6.968], [-3.892, 5.899, 6.932], [-11.795, 1.963, 6.968], [-11.833, 5.899, 6.932], [-9.897, 5.886, 8.348], [-5.826, 5.886, 8.35], [-9.832, 1.942, 8.406], [-5.892, 1.943, 8.406], [-1.966, 5.925, 8.413], [-1.967, 1.992, 8.403], [-9.859, 3.928, 9.714], [-5.863, 3.928, 9.715], [-9.842, 7.822, 9.746], [-5.882, 7.824, 9.748], [-1.966, 3.963, 9.791], [-1.966, 0.033, 9.794], [-7.862, 7.038, 10.843], [-7.861, 4.568, 10.851], [-11.763, 3.984, 11.108], [-3.958, 3.977, 11.11], [-3.96, 0.032, 11.118], [-11.763, 0.039, 11.118], [-11.78, 1.985, 12.74], [-3.948, 1.977, 12.743], [-11.779, 5.908, 12.749], [-3.948, 5.901, 12.751], [-7.865, 3.595, 13.078], [-7.863, 7.507, 13.199], [-1.966, 7.618, 13.408], [-1.97, 3.683, 13.411], [-10.132, 3.517, 14.318], [-5.596, 3.517, 14.321], [-10.16, 7.44, 14.349], [-5.566, 7.442, 14.351], [-7.863, 1.637, 14.605], [-7.862, 5.503, 14.646], [-0.396, 5.431, 15.169], [-0.393, 1.51, 15.165], [-3.538, 5.433, 15.172], [-3.542, 1.515, 15.169], [-5.881, 1.589, 16.093], [-9.846, 1.591, 16.092], [-5.874, 5.504, 16.104], [-9.852, 5.503, 16.104], [-1.966, 7.441, 15.969], [-1.964, 3.507, 15.98], [-7.865, 7.508, 16.557], [-7.861, 3.562, 16.606], [-4.414, 7.486, 17.34], [-4.404, 3.552, 17.341], [-11.313, 7.486, 17.34], [-11.322, 3.553, 17.344], [-1.971, 1.558, 17.618], [-1.971, 5.501, 17.619], [-6.302, 1.59, 18.481], [-6.301, 5.516, 18.49], [-9.426, 1.589, 18.48], [-9.427, 5.518, 18.49], [-11.835, 1.583, 19.192], [-11.836, 5.516, 19.193], [-3.895, 1.583, 19.195], [-3.893, 5.516, 19.195], [-7.861, 7.482, 19.209], [-7.863, 3.552, 19.242], [-1.969, 7.477, 19.712], [-1.97, 3.546, 19.708], [-10.377, 7.48, 20.472], [-10.381, 3.549, 20.471], [-5.35, 7.481, 20.476], [-5.348, 3.55, 20.474], [-7.865, 1.573, 20.811], [-7.864, 5.525, 20.815]]}, "structure_relaxed_in_r2scan": {"lattice_angstrom": [[0.0, 7.861, 0.0], [-11.791, 0.0, 0.0], [1.959, 1.582, 38.157]], "species": ["Pd", "Pd", "Pd", "Pd", "Ge", "Ge", "Ge", "Ge", "Ge", "Ge", "Ti", "Ti", "Ti", "Ti", "Ti", "Ti", "Pd", "Pd", "Pd", "Pd", "Pd", "Pd", "P", "P", "P", "P", "P", "P", "Ga", "Ga", "Ga", "Ga", "Ga", "Ga", "As", "As", "As", "As", "As", "As", "Ga", "Ga", "Ga", "Ga", "Ga", "Ga", "P", "P", "P", "P", "P", "P", "Ga", "Ga", "Ga", "Ga", "Ga", "Ga", "As", "As", "As", "As", "As", "As", "Ga", "Ga", "Ga", "Ga", "Ga", "Ga", "P", "P", "P", "P", "P", "P", "Ga", "Ga", "Ga", "Ga", "Ga", "Ga", "As", "As", "As", "As", "As", "As", "Ga", "Ga", "Ga", "Ga", "Ga", "Ga", "P", "P", "P", "P", "P", "P", "Ga", "Ga", "Ga", "Ga", "Ga", "Ga", "As", "As", "As", "As", "As", "As", "Ga", "Ga", "Ga", "Ga", "Ga", "Ga", "P", "P", "P", "P", "P", "P", "Ga", "Ga", "Ga", "Ga", "Ga", "Ga", "As", "As", "As", "As", "As", "As", "Ti", "Ti", "Ti", "Ti", "Ti", "Ti", "Pd", "Pd", "Pd", "Pd", "Pd", "Pd", "Ge", "Ge", "Ge", "Ge", "Ge", "Ge", "Ti", "Ti", "Ti", "Ti", "Ti", "Ti", "Pd", "Pd", "Pd", "Pd", "Pd", "Pd", "Ge", "Ge", "Ge", "Ge", "Ge", "Ge", "Ti", "Ti", "Ti", "Ti", "Ti", "Ti", "Pd", "Pd"], "cartesian_positions_angstrom": [[-2.454, 7.852, -16.504], [-2.454, 3.924, -16.504], [-5.405, -0.008, -16.502], [-5.405, 3.925, -16.503], [-0.026, 3.926, -15.86], [-0.026, 7.855, -15.86], [-7.833, 3.926, -15.859], [-7.834, 7.855, -15.859], [-3.93, 1.959, -15.639], [-3.93, 5.89, -15.637], [-9.825, 5.892, -15.31], [-9.825, 1.96, -15.32], [-6.418, 1.958, -14.411], [-6.418, 5.889, -14.408], [-1.442, 5.889, -14.41], [-1.442, 1.958, -14.412], [-3.929, 3.924, -13.962], [-3.929, -0.005, -13.962], [-11.212, 3.925, -13.451], [-11.212, 7.856, -13.451], [-8.439, 3.925, -13.45], [-8.439, 7.856, -13.45], [-9.825, 5.89, -12.943], [-9.826, 1.959, -12.954], [-1.815, 3.924, -12.835], [-6.044, 3.923, -12.835], [-1.815, 7.855, -12.836], [-6.044, 7.855, -12.835], [-3.929, 3.928, -11.372], [-3.929, -0.003, -11.372], [-7.695, 7.858, -11.099], [-0.165, 7.858, -11.099], [-7.695, 3.927, -11.099], [-0.165, 3.927, -11.099], [-3.93, 5.893, -9.884], [-3.93, 1.963, -9.884], [-7.836, 5.892, -9.696], [-0.025, 5.892, -9.696], [-7.836, 1.962, -9.696], [-0.024, 1.962, -9.696], [-2.023, 1.963, -8.315], [-5.838, 1.963, -8.315], [-2.023, 5.894, -8.314], [-5.838, 5.894, -8.315], [-9.826, 5.894, -8.285], [-9.826, 1.963, -8.284], [-9.826, 7.859, -6.952], [-9.826, 3.929, -6.952], [-5.872, 7.86, -6.964], [-5.872, 3.929, -6.964], [-1.988, 7.86, -6.963], [-1.988, 3.929, -6.964], [-7.861, 7.862, -5.61], [-7.861, 3.931, -5.61], [-3.93, 7.862, -5.61], [-3.93, 3.931, -5.61], [0.0, 0.0, -5.61], [0.0, 3.931, -5.61], [-7.861, 1.965, -4.171], [-7.861, 5.896, -4.171], [-3.93, 1.965, -4.171], [-3.93, 5.896, -4.171], [-11.791, 1.965, -4.171], [-11.791, 5.896, -4.171], [-9.826, 1.965, -2.731], [-9.826, 5.896, -2.731], [-5.896, 1.965, -2.731], [-5.896, 5.896, -2.731], [-1.965, 1.965, -2.731], [-1.965, 5.896, -2.731], [-9.826, 7.862, -1.39], [-9.826, 3.931, -1.39], [-5.896, 7.862, -1.39], [-5.896, 3.931, -1.39], [-1.965, 7.862, -1.39], [-1.965, 3.931, -1.39], [-7.861, 7.862, -0.048], [-7.861, 3.931, -0.048], [-3.93, 7.862, -0.048], [-3.93, 3.931, -0.048], [0.0, 0.0, -0.048], [0.0, 3.931, -0.048], [-7.861, 1.965, 1.39], [-7.861, 5.896, 1.39], [-3.93, 1.965, 1.39], [-3.93, 5.896, 1.39], [-11.791, 1.965, 1.39], [-11.791, 5.896, 1.39], [-9.826, 1.965, 2.83], [-9.826, 5.896, 2.83], [-5.896, 1.965, 2.83], [-5.896, 5.896, 2.83], [-1.965, 1.965, 2.83], [-1.965, 5.896, 2.83], [-9.826, 7.862, 4.172], [-9.826, 3.931, 4.172], [-5.896, 7.862, 4.172], [-5.896, 3.931, 4.172], [-1.965, 7.862, 4.172], [-1.965, 3.931, 4.172], [-7.861, 7.862, 5.513], [-7.861, 3.931, 5.513], [-3.93, 7.862, 5.513], [-3.93, 3.931, 5.513], [0.0, 0.0, 5.513], [0.0, 3.931, 5.513], [-7.861, 1.965, 6.975], [-7.862, 5.898, 6.981], [-3.945, 1.968, 6.948], [-3.904, 5.904, 6.911], [-11.778, 1.968, 6.948], [-11.82, 5.904, 6.911], [-9.904, 5.896, 8.369], [-5.82, 5.895, 8.369], [-9.832, 1.953, 8.427], [-5.891, 1.953, 8.427], [-1.966, 5.949, 8.372], [-1.966, 2.014, 8.36], [-9.88, 3.941, 9.727], [-5.844, 3.941, 9.728], [-9.86, 7.837, 9.757], [-5.865, 7.836, 9.757], [-1.967, 3.994, 9.711], [-1.968, 0.065, 9.718], [-7.863, 7.053, 10.829], [-7.863, 4.568, 10.839], [-11.821, 3.988, 11.11], [-3.904, 3.983, 11.111], [-3.908, 0.041, 11.119], [-11.819, 0.046, 11.119], [-11.804, 2.007, 12.751], [-3.931, 2.0, 12.754], [-11.801, 5.928, 12.759], [-3.932, 5.923, 12.761], [-7.866, 3.579, 13.053], [-7.866, 7.491, 13.19], [-1.974, 7.58, 13.491], [-1.977, 3.643, 13.489], [-10.128, 3.488, 14.328], [-5.604, 3.489, 14.329], [-10.163, 7.396, 14.362], [-5.568, 7.397, 14.362], [-7.867, 1.622, 14.573], [-7.866, 5.479, 14.615], [-0.39, 5.364, 15.194], [-0.383, 1.441, 15.191], [-3.551, 5.366, 15.197], [-3.558, 1.444, 15.194], [-5.908, 1.575, 16.094], [-9.825, 1.576, 16.094], [-5.9, 5.484, 16.111], [-9.833, 5.484, 16.111], [-1.971, 7.405, 16.02], [-1.97, 3.468, 16.022], [-7.868, 7.496, 16.589], [-7.866, 3.55, 16.65], [-4.407, 7.476, 17.364], [-4.4, 3.537, 17.361], [-11.326, 7.476, 17.363], [-11.334, 3.537, 17.361], [-1.971, 1.556, 17.661], [-1.971, 5.49, 17.658], [-6.291, 1.593, 18.49], [-6.29, 5.518, 18.501], [-9.441, 1.592, 18.49], [-9.442, 5.519, 18.501], [-11.84, 1.573, 19.224], [-11.842, 5.504, 19.223], [-3.893, 1.573, 19.226], [-3.891, 5.504, 19.224], [-7.865, 7.479, 19.226], [-7.866, 3.548, 19.27], [-1.97, 7.466, 19.757], [-1.971, 3.534, 19.76], [-10.35, 7.473, 20.474], [-10.355, 3.541, 20.472], [-5.383, 7.473, 20.474], [-5.377, 3.541, 20.473], [-7.866, 1.567, 20.83], [-7.866, 5.524, 20.832]]}}], "notes_on_the_results": {"notes": ["in cells 1 and 2 the two interfaces together are rich in the semiconductor's anions, as the search could choose among a face's endings and add atoms; a real contact with fewer to draw on could have another barrier", "the search could add or remove atoms at the chemical potentials given, as if from a reservoir, and the interface energy includes what that gained; had the two crystals been their only source, with pure elements left over or the alloy's proportions shifted, the same cells would give 1.21 J/m², or less if those elements reacted in turn", "along (001) this ordered alloy is a stack of pure planes, and the search tried only three of each face's four endings, so which parent compound's layer meets the contact, and a surplus of up to a plane, may come from that limit or from only a slight preference"]}, "run_times": ["structure search with the learned potential PET-MAD, 2 runs (180 to 181 atoms): 549 to 563 s each on 16 vCPUs (Intel Xeon).", "r²SCAN relaxation in our DFT code, 2 runs (180 to 181 atoms): 281 to 296 s each on 16 vCPUs (AMD EPYC).", "r²SCAN single point in our DFT code (181 atoms): 404 s on 60 vCPUs (AMD EPYC).", "r²SCAN single point in our DFT code (180 atoms): 151 s on 60 vCPUs (AMD EPYC)."]}